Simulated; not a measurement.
{"formula": "Ti6PtGa", "space_group": "Pm-3", "property": "Bader charges", "method": {"name": "r²SCAN, with Bader's analysis of the density", "program": "our DFT code", "known_error": "In our tests on over 100 crystals, our DFT code's and VASP's mean charges of an element differed by 0.01 e in the median, and by about 0.3 e at most, in perchlorates, where our DFT code's match a calculation with all the electrons."}, "notes": ["A Bader charge is not an oxidation state: in a salt it's usually smaller, and in an alloy it also counts how the atoms share the space.", "Our own script averages the atoms' charges, and gives any maximum of the density on a bond between two like atoms of a non-metal or metalloid to those atoms.", "Electrons between the atoms, as in an electride, count as an atom's unless the density has a maximum there.", "The values leave out spin–orbit coupling."], "caution": "The crystal's structure or ground state is in some doubt; see the notes after the results.", "structure": {"cell": {"a": 5.04}, "sites": [["Ti", "6f", 0.2451, 0, 0.5], ["Pt", "1a", 0, 0, 0], ["Ga", "1b", 0.5, 0.5, 0.5]], "relaxed_in": "r²SCAN", "starting_structure": "a calculated one from the Open Quantum Materials Database"}, "values": {"mean_charges_e": {"Ti": 0.76, "Pt": -2.85, "Ga": -1.73}, "mean_basin_volumes_Å3": {"Ti": 12.8, "Pt": 27.9, "Ga": 23.0}}, "ground_state": {"method": "r²SCAN", "program": "our DFT code", "energy_above_hull_meV_per_atom": 10, "magnetic_order": "ferromagnetic", "kind_of_order_is_decided_in_this_method": false}, "notes_on_the_results": {"notes": ["The remaining notes are on the crystal's structure and ground state.", "The magnetic order is undecided, since the lowest states are too close to rank with confidence. DFT often gives a metal weak moments that the real one lacks, so this one's may not be real."]}, "run_times": {"this_property": ["Our DFT code, r²SCAN single point with Bader charges (8 atoms, 686 k-points, spin-polarised): 57 s on 4 vCPUs (AMD EPYC)."]}}